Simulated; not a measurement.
{"formula": "KInCr2O8", "space_group": "R-3", "property": "band gap", "method": {"name": "HSE06, without phonons or spin–orbit coupling, but for the values that name the coupling", "program": "dft", "known_error": "We have no test on chromates, and in our tests on 35 oxides of other early transition metals with wide gaps, HSE06 lay 1.0 eV above the measured edge of absorption on average."}, "notes": ["The chromate ion also absorbs light below this gap, by an excitation within the ion, so the gap is no edge of absorption.", "HSE06's band edges were sought on its k-mesh, at points where the ground state's bands lie at or near their edges, and where its own levels pointed to a narrower gap. So a place that symmetry doesn't fix is usually taken from those bands, and is only rough.", "Coordinates of k are in the reciprocal axes of the conventional cell."], "values": {"band_gap_eV": 4.06, "gap_type": "indirect", "valence_top_at": "zone-boundary point k = (0, 0, 1.5)", "conduction_bottom_at": "near k = (0.67, −0.34, 0.05)", "least_direct_gap_eV": 4.11, "least_direct_gap_at": "near k = (0.66, −0.35, 0.43)", "band_gap_with_spin_orbit_eV": 4.05}, "structure": {"cell": {"a": 5.174, "c": 22.244}, "sites": [["K", "3a", 0, 0, 0], ["In", "3b", 0, 0, 0.5], ["Cr", "6c", 0, 0, 0.2467], ["O", "6c", 0, 0, 0.3185], ["O", "18f", 0.0202, 0.3728, 0.89]], "relaxed_in": "r²SCAN", "starting_structure": "a calculated one from the Alexandria database"}, "ground_state": {"method": "r²SCAN", "program": "dft", "energy_above_hull_meV_per_atom": 0, "band_gap_eV": 2.94, "magnetic_order": "none"}, "notes_on_the_results": {"notes": ["The gap with spin–orbit coupling is HSE06's, less the 0.01 eV that the coupling takes from the gap in r²SCAN on this structure."]}, "run_times": {"this_property": ["HSE06 single point with band energies (12 atoms, 49 k-points, bands at 5 k-points): 10 s on 16 vCPUs (AMD EPYC).", "r²SCAN+SOC single point with band energies (12 atoms, 49 k-points, with a search for the band edges over many further k-points): 11 s on 16 vCPUs (Intel Xeon).", "Together these used 5.6 vCPU-minutes.", "Of these, the runs added for a study of the band edges with spin–orbit coupling (methods run: r²SCAN+SOC) used 2.9 vCPU-minutes.", "A calculation may also rest on runs that weren't added for it."]}}